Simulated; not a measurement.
{"formula": "Ti2TaPt", "space_group": "Ama2", "property": "electric field gradients and quadrupole couplings", "method": {"name": "r²SCAN", "program": "dft", "known_error": "These runs use the DFT code's usual PAW data, as the ground state did."}, "notes": ["The gradients are for atoms at rest. Vzz is the tensor's principal value of largest size. A coupling is the size of eQVzz/h, for the isotope's tabulated quadrupole moment Q (Stone, IAEA, INDC(NDS)-0833, 2021). A site's number counts its element's sites in the structure's order.", "Spin–orbit coupling is left out, which can move the gradients at and beside Ta and Pt. In our tests it moved some heavy elements' by next to nothing, and Bi's in Bi₂Se₃ by over half.", "We haven't compared a gradient at Pt with measurement, so the known error doesn't cover it."], "caution": "Some of these results are doubtful; see the notes after them.", "values": {"sites": {"Ti1": {"Vzz_1e21_V_per_m2": 3.54, "asymmetry": 0.06, "isotope": "49Ti", "quadrupole_coupling_size_MHz": 21.2, "highest_NQR_line_MHz": 4.53}, "Ti2": {"Vzz_1e21_V_per_m2": 1.85, "asymmetry": 0.22, "isotope": "49Ti", "quadrupole_coupling_size_MHz": 11.1, "highest_NQR_line_MHz": 2.36}, "Ta": {"Vzz_1e21_V_per_m2": 29.4, "asymmetry": 0.08, "isotope": "181Ta", "quadrupole_coupling_size_MHz": 2255, "highest_NQR_line_MHz": 483}, "Pt": {"Vzz_1e21_V_per_m2": -3.69, "asymmetry": 0.8, "Vzz_axis": "at 32° to its shortest bond (to Ta)"}}}, "structure": {"cell": {"a": 5.056, "b": 7.178, "c": 7.163}, "sites": [["Ti", "4a", 0, 0, 0], ["Ti", "4b", 0.25, 0.1234, 0.3703], ["Ta", "4b", 0.25, 0.3742, 0.1197], ["Pt", "4b", 0.25, 0.2487, 0.7473]], "relaxed_in": "r²SCAN", "starting_structure": "a calculated one from the Open Quantum Materials Database"}, "ground_state": {"method": "r²SCAN", "program": "dft", "energy_above_hull_meV_per_atom": 0, "magnetic_order": "antiferromagnetic", "kind_of_order_is_decided_in_this_method": false}, "notes_on_the_results": {"notes": ["By Löwdin's projections in the DFT code, Pt's d orbitals hold 8.78 electrons, and dxy + dx²−y² − (dxz + dyz)/2 − dz² is +0.01, with z along the axis of Vzz. These counts move charge from anions to cations, so they compare only between sites with like neighbours, and to about 0.03 electron. A positive imbalance makes Vzz more positive, but uneven p orbitals, which aren't counted, often outweigh it.", "The gradient at Pt is what is left of large parts that cancel.", "At Ti1, Ti2 and Ta, a coarser mesh of k-points may change the gradient by up to a quarter, or by 0.04 × 10²¹ V/m² where it is small.", "The gradients are those of the magnetic state, whose order, uneven filling of the orbitals or slight distortion can give a site a gradient or an asymmetry that the structure's symmetry forbids. Where it makes a site's atoms differ, the largest is given. Vzz runs from −3.69 to −3.31 at Pt. An NQR line leaves out the hyperfine field of that order, which would split it.", "Where the asymmetry is near 1, Vzz's sign and axis say little.", "The remaining notes are on the crystal's structure and ground state.", "The magnetic order is undecided, since the lowest states are too close to rank with confidence. Only some starts reach its moments, and DFT often gives such a metal moments that the real one lacks, so this one's may not be real."]}, "run_times": {"this_property": ["r²SCAN single point with electric field gradients (16 atoms, 9×9×9 k-mesh, spin-polarised): 6.7 min on 16 vCPUs (Intel Xeon).", "r²SCAN single point with electric field gradients on a coarser k-mesh as a check (16 atoms, 7×7×7 k-mesh, spin-polarised): 2.0 min on 16 vCPUs (Intel Xeon).", "r²SCAN single point (16 atoms, 384 k-points, spin-polarised): 2.1 min on 16 vCPUs (AMD EPYC).", "Together these used 2.9 vCPU-hours."]}}